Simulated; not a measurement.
{"subject": "ZnO with Bi on 6.25% of the Zn sites (2.6×10²¹ cm⁻³)", "series": ["Dopants on 6.25% of the Zn sites of ZnO (2.6×10²¹ cm⁻³)", "Bi on Zn in ZnO"], "host": {"name": "ZnO", "space_group": "P6_3mc", "conventional_vectors_ang": {"a": [3.235, 0.0, 0.0], "b": [-1.618, 2.802, 0.0], "c": [0.0, 0.0, 5.212]}, "about": "Its lattice was relaxed beforehand in our DFT code, with r²SCAN.", "conduction_edge_at": "Γ", "valence_edge_at": "Γ"}, "cell": {"about": "One neutral dopant in a periodic cell with the undoped lattice, so the dopants form an ordered array, all of them substitutional, with no pairs, clusters or compensating defects. It doesn't show whether so much can be dissolved, or how much of it would be active in a real sample. In particular, one neutral dopant can't form a negative DX centre by taking another's electron.", "formula": "Zn15O16Bi", "nearest_dopants_apart_ang": 6.5, "vectors_ang": [[6.471, 0.0, 0.0], [3.235, 5.604, 0.0], [0.0, 0.0, 10.423]]}, "structure": {"method": "r²SCAN in VASP 6.6.1 (our patched build), on a k-mesh of 4×4×4, shifted off Γ, with our own optimiser. PBEsol first relaxed 6 starts with no symmetry in a cell of 72 atoms: the dopant on its site, with its neighbours moved out or in, with a bond broken in either of two ways, and shaken. r²SCAN then relaxed the lowest few there, each with the symmetry that it nearly had, and the best once more with no symmetry and a bond stretched. That search was repeated in a cell of 32 atoms, where free electrons cost more, and its best form, if new, was tried too. The lowest, and up to five others that might be lower at this concentration, were then relaxed in this cell. A form with less symmetry is taken only if it's lower by about 0.03 eV. In r²SCAN, a dopant whose valence differs from the replaced atom's began with a moment, and unless one is given lost it, or was lower without it. A hybrid's own relaxation, which wasn't run, might trap a carrier that this leaves free.", "known_error": "The search can miss a lower form for a dopant with two or more spare electrons. ", "site": "Zn site, beside 4 O", "point_group": "3m", "keeps_the_site's_symmetry": true, "dopant's_move_ang": 0.1, "bonds_ang": ["O 2.194", "O 2.194", "O 2.194", "O 2.278"], "the_replaced_atom's_bonds_ang": ["O 1.971", "O 1.971", "O 1.971", "O 1.978"], "atoms_near_the_dopant_ang": ["Bi 0.000 0.000 0.000", "O -1.742 -1.006 -0.876", "O 0.000 2.012 -0.876", "O 1.742 -1.006 -0.876", "O 0.000 0.000 2.278"]}, "lattice_strain": {"method": "r²SCAN in VASP 6.6.1 (our patched build): the doped cell's stress, less the undoped cell's and corrected for the plane waves' cutoff and the forces left on its atoms, over the host's stiffness. This is the strain that would free the cell, to first order, averaged over the dopant's orientations. It includes the free carriers' own effect. The bands below are at the undoped lattice, and the gap's further change is the undoped host's under this strain, in r²SCAN.", "known_error": "Against measured lattices, for 17 dopants in Si, Ge, diamond, GaAs, GaSb and two oxides, the median error in the strain over the dopants' density was 0.25 Å³, or 9%, with every sign right, which passed our check. In those oxides, Nb's in SrTiO₃ was 1% too large, and Sn's in In₂O₃ 37% too small. It has no layered host.", "mean_linear_strain_percent": 1.432, "by_axis_percent": {"across c": 1.155, "along c": 1.986}, "linear_strain_over_the_dopants'_density_ang3": 5.41, "gap's_further_change_eV": -0.074}, "bands": {"method": "Each method is a self-consistent run in VASP 6.6.1 (our patched build) on the structure above, with a Gaussian smearing of 0.08 eV and no spin–orbit coupling. Our own script unfolds its orbitals by projecting them on the host's Bloch states. A doped cell's band edge is where most of the weight of the host's edge state has gone, so the dopant's own states may lie in the gap beyond it. Where the dopant splits degenerate states, an edge or valley is the mean of those that fold onto one k-point of the cell. Changes are from the same cell with no dopant, and an edge's own shift is against the mean potential at the cores of the host's atoms beyond the dopant's neighbours. A share on an atom is that of the weight within all the atoms' spheres. Carriers count as free where over half of their orbital (or 35%, if that gives a whole number of them) lies on the host's few states nearest the edge, or nearly all on its nearest dozen, and the edge itself holds some. Two filled orbitals that share one such state evenly count as one. The plane waves reach 430 eV, with the PAW files Bi_d_GW, O_GW and Zn_GW. The undoped host's Fermi surface for that many carriers comes from fine k-meshes of its primitive cell, in the same method, at 0 K, and gives the rigid bands' values. The unfolded band's shift and slope at one pair of k-points then give the values with the dopant, and those with the same carriers in a uniform background in its place. Those points lie away from the array's Bragg planes, on HSE06's surface for the nearest of 0.5, 1, 2 or 3 carriers in the cell. An ordered array also slows an orbital just by mixing in the host's states that it folds nearby, as a random alloy wouldn't. So the slope is divided by that which the same mixture of up to 14 of the nearest would have in the rigid bands. The Fermi level and the edges keep the array's repulsion between those states, except among nearly level ones, whose mean is taken. The optical mass is ne²/ε₀ωp², with ωp unscreened, so a measured plasma edge lies lower by about √ε∞. It has no enhancement by phonons. None of these functionals has the carriers' dynamical screening, which narrows a real doped crystal's gap, and only the hybrid has part of their exchange. The absorption edge is the lowest vertical transition that the carriers don't block, whether or not it's allowed, with no excitons or band tails. The band that holds no carriers is taken to shift as its edge does. Levels are from the doped cell's valence edge, and their ranges are over the k-points that were run. The dopant's own are the states with over a quarter of their weight on it, within the energies that were looked at.", "known_error": "The masses missed our check against measured plasma energies: for 10 pairs of host and dopant, HSE06's median error was 32%, and the meta-GGAs' 19 to 34%. In HSE06, Mo in In₂O₃ got no mass, and counts as a miss. P in Ge was within 1%, Sn in In₂O₃ about 10% too light, C in GaAs 45% too heavy, and Nb in SrTiO₃ 65% too light. Two labs' masses for Al in ZnO themselves differ by a factor of 1.8. The rise of the absorption edge, or of the Fermi level over the valence edge, missed our check: for 10 donors in oxides and GaN, HSE06's was always above the measured one, by a median of 0.24 eV, or 82%, and the meta-GGAs' by 0.23 to 0.29 eV. It had the right order in 39 of the 41 pairs of one lab's samples that differ by over 0.05 eV. The gap's narrowing by carriers missed our check: for Si in β-Ga₂O₃ and Zn in GaAs, HSE06 gave only about 12% of that inferred from measurements, and the meta-GGAs about 5%. Which of a dopant's carriers are bound, and its own levels, weren't checked against measurements, and one dopant in a cell can't be a mixture of charge states. Mo on 6.25% of In₂O₃'s In sites has no free electrons here in HSE06, though measured Mo-doped films have 2 to 5×10²⁰ cm⁻³. In our tests on F in ZnO and Al in Si, a cutoff of 620 eV with finer grids moved the meta-GGAs' change of gap, Fermi level and mass by at most 1%. For Al in 54 atoms of Si, a finer k-mesh moved HSE06's by 3%, 1% and under 1%. The array's shape matters. For 147 dopants in two shapes of cell, scaled to one concentration, r²SCAN's change of gap differed by a median of 0.012 eV (28% of it), and for one in ten by over 0.04 eV, or more than its own size. Between two shapes of cell, for 120 donors and acceptors in r²SCAN, the dopant's effect on the Fermi level differed by a median of 0.006 eV (2% of its depth), and for one in ten by over 0.04 eV (9%). Its effect on the mass differed by under 4% of the mass for nine in ten.", "HSE06, a screened hybrid": {"k_mesh": "3×3×3, through Γ", "spin": "It was run without spin.", "outcome": "Each dopant gives 1 free electron to the host's conduction band, or 2.6×10²¹ cm⁻³.", "undoped_gap_eV": 2.514, "gap_change_eV": 0.445, "conduction_edge": {"shift_eV": 0.451, "weight_kept_percent": 63, "on_the_dopant_percent": 9.8, "split_between": [{"shift_eV": -2.806, "weight_percent": 15}, {"shift_eV": -2.65, "weight_percent": 15}, {"shift_eV": 0.451, "weight_percent": 63}]}, "valence_edge": {"shift_eV": 0.006, "weight_kept_percent": 80, "on_the_dopant_percent": 0.1}, "free_electrons": {"with_the_dopant": {"fermi_level_above_the_conduction_edge_eV": 1.044, "fermi_level_above_the_valence_edge_eV": 4.003, "absorption_edge's_rise_eV": 1.724, "optical_mass_in_electron_masses": 0.681, "unscreened_plasma_energy_eV": 2.31}, "undoped_in_a_uniform_background": {"gap_change_eV": -0.273, "fermi_level_above_the_conduction_edge_eV": 1.854, "absorption_edge's_rise_eV": 1.816, "optical_mass_in_electron_masses": 0.53, "unscreened_plasma_energy_eV": 2.62}, "undoped_with_rigid_bands": {"fermi_level_above_the_conduction_edge_eV": 1.76, "absorption_edge's_rise_eV": 1.995, "optical_mass_in_electron_masses": 0.55, "optical_mass_by_axis": {"across c": 0.557, "along c": 0.537}, "unscreened_plasma_energy_eV": 2.57, "states_at_the_fermi_level_per_eV_cm3": 3.1e+21}}, "band_at_the_fermi_surface": {"slope_over_the_undoped_band's": 0.81, "with_only_the_seven_nearest_put_down_to_the_array": 0.72, "with_the_array's_own_slowing": 0.44, "weight_kept_percent": 53, "on_the_dopant_percent": 17.0, "mostly_in_its_shell": "p", "on_the_replaced_atom_when_undoped_percent": 2.7}, "impurity_bands_in_the_gap": [{"mean_eV": 0.41, "range_eV": [0.0, 0.6], "filled_percent": 100, "on_the_dopant_percent": 20, "on_its_neighbours_percent": 59, "can_hold_electrons": 2}], "dopant's_own_levels": [{"shell": "p", "range_at_its_few_k_points_eV": [4.84, 5.8], "on_the_dopant_percent": 38}], "energies_looked_at_eV": [-1.2, 6.5], "notes": ["The dopant's effect on the Fermi level's depth is uncertain, as another method's note shows.", "The mass with the dopant is rough, and may change much with the cell, since the band keeps only 53% of its weight at the sampled k-points.", "Its k-mesh is too coarse to give a wide band's mean level or filling, and may part one such band into several entries."]}, "r²SCAN, a meta-GGA": {"k_mesh": "6×6×6, shifted off Γ", "spin": "It was run without spin.", "outcome": "Each dopant gives 1 free electron to the host's conduction band, or 2.6×10²¹ cm⁻³.", "undoped_gap_eV": 1.232, "gap_change_eV": 0.599, "conduction_edge": {"shift_eV": 0.65, "weight_kept_percent": 59, "on_the_dopant_percent": 10.0, "split_between": [{"shift_eV": -1.848, "weight_percent": 29}, {"shift_eV": 0.65, "weight_percent": 59}]}, "valence_edge": {"shift_eV": 0.051, "weight_kept_percent": 76, "on_the_dopant_percent": 0.0, "split_between": [{"shift_eV": -0.573, "weight_percent": 10}, {"shift_eV": 0.051, "weight_percent": 76}]}, "free_electrons": {"with_the_dopant": {"fermi_level_above_the_conduction_edge_eV": 1.014, "fermi_level_above_the_valence_edge_eV": 2.846, "absorption_edge's_rise_eV": 1.838, "optical_mass_in_electron_masses": 0.736, "unscreened_plasma_energy_eV": 2.23}, "undoped_in_a_uniform_background": {"gap_change_eV": -0.057, "fermi_level_above_the_conduction_edge_eV": 1.785, "absorption_edge's_rise_eV": 1.954, "optical_mass_in_electron_masses": 0.583, "unscreened_plasma_energy_eV": 2.5}, "undoped_with_rigid_bands": {"fermi_level_above_the_conduction_edge_eV": 1.769, "absorption_edge's_rise_eV": 1.994, "optical_mass_in_electron_masses": 0.584, "optical_mass_by_axis": {"across c": 0.592, "along c": 0.57}, "unscreened_plasma_energy_eV": 2.5, "states_at_the_fermi_level_per_eV_cm3": 3.3e+21}, "rigid_bands'_change_with_spin_orbit_coupling": {"fermi_level's_depth_eV": 0.0, "optical_mass_percent": 0}}, "band_at_the_fermi_surface": {"slope_over_the_undoped_band's": 0.79, "with_only_the_seven_nearest_put_down_to_the_array": 0.71, "with_the_array's_own_slowing": 0.44, "weight_kept_percent": 54, "on_the_dopant_percent": 16.0, "mostly_in_its_shell": "p", "on_the_replaced_atom_when_undoped_percent": 2.6}, "dopant's_own_levels": [{"shell": "p", "lies": "in the conduction band", "mean_eV": 3.94, "range_eV": [3.44, 4.76], "filled_percent": 0, "on_the_dopant_percent": 36}], "energies_looked_at_eV": [-1.1, 5.3], "notes": ["The dopant's effect on the Fermi level's depth is uncertain. Against the uniform background it's -0.77 eV by the sampled k-points, but -0.69 eV by the two cells' own k-meshes, of a depth of 1.01 eV.", "The mass with the dopant is rough, and may change much with the cell, since the band keeps only 54% of its weight at the sampled k-points."]}, "TASK, a meta-GGA made for band gaps": {"k_mesh": "6×6×6, shifted off Γ", "spin": "It was run without spin.", "outcome": "Each dopant gives 1 free electron to the host's conduction band, or 2.6×10²¹ cm⁻³.", "undoped_gap_eV": 2.068, "gap_change_eV": 0.434, "conduction_edge": {"shift_eV": 0.489, "weight_kept_percent": 67, "on_the_dopant_percent": 8.1, "split_between": [{"shift_eV": -2.609, "weight_percent": 23}, {"shift_eV": 0.489, "weight_percent": 67}]}, "valence_edge": {"shift_eV": 0.055, "weight_kept_percent": 77, "on_the_dopant_percent": 0.0, "split_between": [{"shift_eV": -0.577, "weight_percent": 10}, {"shift_eV": 0.055, "weight_percent": 77}]}, "free_electrons": {"undoped_in_a_uniform_background": {"gap_change_eV": -0.145, "fermi_level_above_the_conduction_edge_eV": 1.741, "absorption_edge's_rise_eV": 1.827, "optical_mass_in_electron_masses": 0.556, "unscreened_plasma_energy_eV": 2.56}, "undoped_with_rigid_bands": {"fermi_level_above_the_conduction_edge_eV": 1.711, "absorption_edge's_rise_eV": 1.943, "optical_mass_in_electron_masses": 0.559, "optical_mass_by_axis": {"across c": 0.567, "along c": 0.545}, "unscreened_plasma_energy_eV": 2.55, "states_at_the_fermi_level_per_eV_cm3": 3.2e+21}}, "dopant's_own_levels": [{"shell": "p", "lies": "in the conduction band", "mean_eV": 4.55, "range_eV": [3.86, 5.51], "filled_percent": 0, "on_the_dopant_percent": 38}], "energies_looked_at_eV": [-1.1, 6.0], "notes": ["We couldn't follow the unfolded band at the sampled k-points, where the dopant mixes strongly with it or another band crosses it, so it's given no Fermi level or mass."]}, "LAK, a meta-GGA made for gaps and bonding": {"k_mesh": "6×6×6, shifted off Γ", "spin": "It was run without spin.", "outcome": "Each dopant gives 1 free electron to the host's conduction band, or 2.6×10²¹ cm⁻³.", "undoped_gap_eV": 1.464, "gap_change_eV": 0.588, "conduction_edge": {"shift_eV": 0.643, "weight_kept_percent": 63, "on_the_dopant_percent": 9.3, "split_between": [{"shift_eV": -2.052, "weight_percent": 26}, {"shift_eV": 0.643, "weight_percent": 62}]}, "valence_edge": {"shift_eV": 0.055, "weight_kept_percent": 76, "on_the_dopant_percent": 0.0, "split_between": [{"shift_eV": -0.576, "weight_percent": 11}, {"shift_eV": 0.055, "weight_percent": 75}]}, "free_electrons": {"with_the_dopant": {"fermi_level_above_the_conduction_edge_eV": 0.989, "fermi_level_above_the_valence_edge_eV": 3.041, "absorption_edge's_rise_eV": 1.801, "optical_mass_in_electron_masses": 0.749, "unscreened_plasma_energy_eV": 2.21}, "undoped_in_a_uniform_background": {"gap_change_eV": -0.026, "fermi_level_above_the_conduction_edge_eV": 1.746, "absorption_edge's_rise_eV": 1.945, "optical_mass_in_electron_masses": 0.578, "unscreened_plasma_energy_eV": 2.51}, "undoped_with_rigid_bands": {"fermi_level_above_the_conduction_edge_eV": 1.737, "absorption_edge's_rise_eV": 1.962, "optical_mass_in_electron_masses": 0.579, "optical_mass_by_axis": {"across c": 0.585, "along c": 0.567}, "unscreened_plasma_energy_eV": 2.51, "states_at_the_fermi_level_per_eV_cm3": 3.3e+21}}, "band_at_the_fermi_surface": {"slope_over_the_undoped_band's": 0.77, "with_only_the_seven_nearest_put_down_to_the_array": 0.69, "with_the_array's_own_slowing": 0.42, "weight_kept_percent": 53, "on_the_dopant_percent": 17.0, "mostly_in_its_shell": "p", "on_the_replaced_atom_when_undoped_percent": 2.7}, "dopant's_own_levels": [{"shell": "p", "lies": "in the conduction band", "mean_eV": 4.15, "range_eV": [3.54, 4.99], "filled_percent": 0, "on_the_dopant_percent": 36}], "energies_looked_at_eV": [-1.1, 5.6], "notes": ["The dopant's effect on the Fermi level's depth is uncertain. Against the uniform background it's -0.76 eV by the sampled k-points, but -0.68 eV by the two cells' own k-meshes, of a depth of 0.99 eV.", "The mass with the dopant is rough, and may change much with the cell, since the band keeps only 53% of its weight at the sampled k-points."]}, "agreement": "The methods agree on the number of free carriers. At the undoped lattice the gap widens in HSE06, r²SCAN, TASK and LAK. Against the rigid bands', the optical mass rises in HSE06, r²SCAN and LAK."}, "run_times": ["PBEsol relaxation of a doped cell in VASP, 12 runs (32 to 72 atoms): 62 to 1,211 s each on 8 vCPUs (AMD EPYC).", "r²SCAN relaxation of a doped cell in VASP, 4 runs (32 to 72 atoms): 1,693 to 3,370 s each on 32 vCPUs (AMD EPYC, Intel Xeon).", "r²SCAN relaxation of a doped cell in VASP, 6 runs (32 atoms): 680 to 2,148 s each on 16 vCPUs (Intel Xeon).", "r²SCAN bands of the doped cell in VASP (32 atoms): 509 s on 16 vCPUs (AMD EPYC).", "r²SCAN stress of the doped cell in VASP (32 atoms): 596 s on 16 vCPUs (AMD EPYC).", "r²SCAN stress of the undoped cell in VASP (32 atoms): 1,227 s on 16 vCPUs (AMD EPYC).", "r²SCAN bands of the undoped cell in VASP (32 atoms): 494 s on 16 vCPUs (AMD EPYC).", "r²SCAN bands of the undoped cell with carriers in a uniform background in VASP (32 atoms): 445 s on 16 vCPUs (AMD EPYC).", "TASK bands of the doped cell in VASP (32 atoms): 473 s on 16 vCPUs (AMD EPYC).", "TASK bands of the undoped cell in VASP (32 atoms): 482 s on 16 vCPUs (AMD EPYC).", "TASK bands of the undoped cell with carriers in a uniform background in VASP (32 atoms): 405 s on 16 vCPUs (Intel Xeon).", "LAK bands of the doped cell in VASP (32 atoms): 651 s on 16 vCPUs (AMD EPYC).", "LAK bands of the undoped cell in VASP (32 atoms): 256 s on 16 vCPUs (AMD EPYC).", "LAK bands of the undoped cell with carriers in a uniform background in VASP (32 atoms): 278 s on 16 vCPUs (AMD EPYC).", "HSE06 bands of the doped cell in VASP (32 atoms): 3,589 s on 32 vCPUs (AMD EPYC).", "HSE06 bands of the undoped cell in VASP (32 atoms): 2,194 s on 32 vCPUs (Intel Xeon).", "HSE06 bands of the undoped cell with carriers in a uniform background in VASP (32 atoms): 1,983 s on 32 vCPUs (AMD EPYC)."]}